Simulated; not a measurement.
{"series": "Binding of I⁻, to give In(III) with n × iodide, at a net charge of +3 − n", "what_changes": "the number of ligands, n", "about": "These values are gathered from the members' own records, and the series may have further members that aren't given here. A pair of members is compared in the methods that have both. The methods disagree on it if two put it in opposite orders, each by more than any stated margin, and it's otherwise too close to tell if one is within that margin. Signs are counted likewise. A percentage is null where the mean size is within the margin. Agreement between methods doesn't show that they're right.", "quantities": [{"quantity": "log₁₀ K of binding, with 12 outer waters", "methods_and_checks": ["Single points in def2-TZVPD and SMD water, with any CCSD(T) in a local approximation (DLPNO) and near its basis limit, on B3LYP-D4's structures and vibrations of the lowest forms that a learned potential proposed, at 25 °C. Any CCSD(T) has ωB97M-V's outer waters. All methods share their arrangements, which scatter by about 6 kJ/mol a solute, so small differences between members may be chance. Against 553 binding constants that were measured, or follow from measured constants, ωB97M-V's values with 12 outer waters were 2.5 powers of ten off on average (50% of their mean size), with a mean error of +1.8. The other methods' average misses were: PBE0-D3(BJ) 3.3, r²SCAN-D4 2.9, CCSD(T) 2.5 (on 131). Between like-charged cases that differ only in the ion or the ligand, the 2741 changes were off by 67% of their measured mean size, and 92% of the 1754 of a power of ten or more had the right sign. Within one oxidation state, the 2708 changes were off by 67% of their measured mean size, and 92% of the 1736 of a power of ten or more had the right sign. The check of ωB97M-V, whose marks were 2 powers of ten, 50% and 85%, was missed."], "members": [{"member": "n = 1", "note": "[In(H₂O)₆]³⁺ + I⁻ ⇌ [InI(H₂O)₅]²⁺ + H₂O.", "ωB97M-V": 2.4, "PBE0-D3(BJ)": 2.3, "r²SCAN-D4": 2.2, "CCSD(T)": 3.8}, {"member": "n = 2", "note": "[InI(H₂O)₅]²⁺ + I⁻ ⇌ [InI₂(H₂O)₄]⁺ + H₂O.", "ωB97M-V": -0.6, "PBE0-D3(BJ)": 0.6, "r²SCAN-D4": 0.0, "CCSD(T)": 0.3}], "agreement": {"margin": 0.5, "all methods": {"on_each_member's_sign": {"agree": 1, "disagree": 1}, "on_each_pair's_order": {"agree": 1, "disagree": 0}}, "PBE0-D3(BJ) against ωB97M-V": {"on_each_member's_sign": {"agree": 1, "disagree": 1}, "on_each_pair's_order": {"agree": 1, "disagree": 0}, "mean_difference": 0.55, "mean_absolute_difference_as_percent_of_the_mean_size": 43.3, "mean_absolute_difference_in_changes_between_members_as_percent_of_their_mean_size": 43.3}, "r²SCAN-D4 against ωB97M-V": {"on_each_member's_sign": {"agree": 1, "disagree": 0, "too_close_to_tell": 1}, "on_each_pair's_order": {"agree": 1, "disagree": 0}, "mean_difference": 0.2, "mean_absolute_difference_as_percent_of_the_mean_size": 26.7, "mean_absolute_difference_in_changes_between_members_as_percent_of_their_mean_size": 26.7}, "CCSD(T) against ωB97M-V": {"on_each_member's_sign": {"agree": 1, "disagree": 0, "too_close_to_tell": 1}, "on_each_pair's_order": {"agree": 1, "disagree": 0}, "mean_difference": 1.15, "mean_absolute_difference_as_percent_of_the_mean_size": 76.7, "mean_absolute_difference_in_changes_between_members_as_percent_of_their_mean_size": 16.7}}}, {"quantity": "log₁₀ K of binding, with no outer waters", "methods_and_checks": ["Single points in def2-TZVPD and SMD water, with any CCSD(T) in a local approximation (DLPNO) and near its basis limit, on B3LYP-D4's structures and vibrations of the lowest forms that a learned potential proposed, at 25 °C. Each species' form was chosen by ωB97M-V, allowing for outer waters, and so needn't be its lowest without them, or in another method. Against 553 binding constants that were measured, or follow from measured constants, ωB97M-V's values with no outer waters were 9.3 powers of ten off on average (185% of their mean size), with a mean error of +9.3. The other methods' average misses were: PBE0-D3(BJ) 10.0, r²SCAN-D4 10.1, LC-ωPBE-D3(BJ) 10.4, CCSD(T) 9.1 (on 188). Between like-charged cases that differ only in the ion or the ligand, the 2741 changes were off by 121% of their measured mean size, and 93% of the 1754 of a power of ten or more had the right sign. Within one oxidation state, the 2708 changes were off by 120% of their measured mean size, and 93% of the 1736 of a power of ten or more had the right sign. The check of ωB97M-V, whose marks were 2 powers of ten, 50% and 85%, was missed."], "members": [{"member": "n = 1", "note": "[In(H₂O)₆]³⁺ + I⁻ ⇌ [InI(H₂O)₅]²⁺ + H₂O.", "ωB97M-V": 8.4, "PBE0-D3(BJ)": 9.7, "r²SCAN-D4": 9.1, "LC-ωPBE-D3(BJ)": 8.7, "CCSD(T)": 9.7}, {"member": "n = 2", "note": "[InI(H₂O)₅]²⁺ + I⁻ ⇌ [InI₂(H₂O)₄]⁺ + H₂O.", "ωB97M-V": 7.1, "PBE0-D3(BJ)": 8.5, "r²SCAN-D4": 7.7, "LC-ωPBE-D3(BJ)": 7.7, "CCSD(T)": 8.1}], "agreement": {"margin": 0.5, "all methods": {"on_each_member's_sign": {"agree": 2, "disagree": 0}, "on_each_pair's_order": {"agree": 1, "disagree": 0}}, "PBE0-D3(BJ) against ωB97M-V": {"on_each_member's_sign": {"agree": 2, "disagree": 0}, "on_each_pair's_order": {"agree": 1, "disagree": 0}, "mean_difference": 1.35, "mean_absolute_difference_as_percent_of_the_mean_size": 17.4, "mean_absolute_difference_in_changes_between_members_as_percent_of_their_mean_size": 7.7}, "r²SCAN-D4 against ωB97M-V": {"on_each_member's_sign": {"agree": 2, "disagree": 0}, "on_each_pair's_order": {"agree": 1, "disagree": 0}, "mean_difference": 0.65, "mean_absolute_difference_as_percent_of_the_mean_size": 8.4, "mean_absolute_difference_in_changes_between_members_as_percent_of_their_mean_size": 7.7}, "LC-ωPBE-D3(BJ) against ωB97M-V": {"on_each_member's_sign": {"agree": 2, "disagree": 0}, "on_each_pair's_order": {"agree": 1, "disagree": 0}, "mean_difference": 0.45, "mean_absolute_difference_as_percent_of_the_mean_size": 5.8, "mean_absolute_difference_in_changes_between_members_as_percent_of_their_mean_size": 23.1}, "CCSD(T) against ωB97M-V": {"on_each_member's_sign": {"agree": 2, "disagree": 0}, "on_each_pair's_order": {"agree": 1, "disagree": 0}, "mean_difference": 1.15, "mean_absolute_difference_as_percent_of_the_mean_size": 14.8, "mean_absolute_difference_in_changes_between_members_as_percent_of_their_mean_size": 23.1}}}, {"quantity": "the product's shortest bond from the centre to that ligand, in Å", "methods_and_checks": ["B3LYP-D4 in C-PCM water, with no outer waters. Each species' form was chosen by ωB97M-V, allowing for outer waters, and so needn't be its lowest without them, or in another method."], "members": [{"member": "n = 1", "note": "In [InI(H₂O)₅]²⁺.", "B3LYP-D4": 2.739}, {"member": "n = 2", "note": "In [InI₂(H₂O)₄]⁺.", "B3LYP-D4": 2.784}]}]}